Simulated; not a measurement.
{"material": "amorphous Al₅₃Ba₂₂Hf₁₃Sr₁₂ oxide", "nominal_atomic_percent": {"Al": 22.13, "Ba": 9.19, "Hf": 5.43, "O": 58.25, "Sr": 5.01}, "how_its_cells_were_made": "The learned potential PET-MAD-S 1.6 cooled 6 melts of about 99 atoms (starting temperature 3700 to 4200 K) at 82 to 92 K/ps, with its pressure corrected to DFT's, to 45% of their starting temperature, and then to 300 K in a few ps. VASP, in r²SCAN+rVV10 without spin, then relaxed each glass's atoms and volume at 0 K. Springs kept the hot anions from pairing. So fast a quench leaves more disorder than a real glass has, and the composition may really crystallise or unmix.", "cell": "Number 6 of 6. One cell's values scatter about the glass's.", "atoms_in_the_cell": {"Al": 22, "Ba": 9, "Hf": 5, "O": 57, "Sr": 5}, "structure": {"method": "A learned potential's quench, last relaxed in r²SCAN+rVV10 by our DFT code.", "cubic_cell_side_angstrom": 11.378, "positions_angstrom": {"Al": [[7.49, 1.0, 9.04], [8.53, 1.1, 0.53], [4.38, 4.25, 1.1], [3.44, 4.81, 9.22], [2.87, 0.45, 4.55], [1.18, 10.93, 2.83], [0.3, 3.14, 4.76], [10.61, 8.24, 8.24], [10.68, 0.39, 4.61], [7.49, 6.3, 3.92], [5.4, 8.87, 3.85], [9.36, 11.05, 6.71], [7.41, 3.73, 2.14], [5.57, 3.11, 7.93], [3.55, 6.19, 3.65], [2.11, 8.37, 3.46], [9.38, 7.39, 11.3], [3.45, 8.45, 5.98], [7.98, 7.27, 9.22], [5.61, 3.87, 4.74], [2.38, 8.06, 9.15], [2.95, 3.14, 3.43]], "Ba": [[11.27, 10.08, 11.25], [2.16, 2.16, 10.96], [9.17, 3.77, 9.85], [6.23, 6.7, 0.81], [1.74, 6.18, 0.53], [5.86, 0.15, 5.89], [1.69, 5.45, 6.59], [5.28, 1.04, 2.09], [8.5, 9.8, 2.96]], "Hf": [[6.85, 9.79, 10.99], [2.5, 1.93, 7.45], [3.44, 9.68, 1.07], [10.96, 2.08, 1.91], [9.47, 5.8, 6.44]], "O": [[1.77, 6.63, 3.35], [3.84, 1.85, 4.22], [5.35, 9.22, 0.74], [6.91, 2.64, 8.93], [3.14, 0.19, 6.27], [4.02, 5.77, 1.94], [6.63, 7.7, 3.34], [1.16, 0.65, 4.32], [1.55, 2.92, 5.96], [10.84, 4.66, 5.19], [7.28, 11.34, 0.86], [10.82, 0.64, 6.39], [6.68, 3.0, 3.59], [6.48, 5.4, 5.02], [8.87, 11.32, 5.0], [1.18, 3.41, 3.24], [8.05, 0.54, 7.46], [2.03, 9.0, 5.09], [9.12, 4.1, 7.3], [8.36, 8.71, 0.51], [8.61, 2.67, 1.38], [3.05, 10.85, 3.04], [0.77, 8.74, 8.94], [1.78, 0.65, 8.72], [3.65, 4.5, 10.91], [2.56, 6.34, 9.15], [9.95, 0.45, 1.25], [8.05, 5.33, 2.53], [3.57, 11.32, 0.12], [8.31, 6.15, 10.59], [9.56, 8.11, 9.63], [6.08, 3.96, 1.03], [2.3, 3.63, 8.57], [10.92, 6.74, 7.39], [2.78, 8.67, 10.8], [4.88, 4.73, 8.23], [5.94, 2.96, 6.21], [3.25, 8.7, 7.74], [1.51, 9.22, 1.99], [6.58, 8.18, 9.68], [9.01, 6.73, 4.68], [3.88, 8.21, 3.08], [8.03, 6.74, 7.59], [10.76, 7.1, 0.86], [1.04, 0.75, 1.51], [11.34, 3.36, 0.51], [8.8, 1.14, 10.2], [6.38, 11.09, 9.53], [5.09, 8.95, 5.62], [10.38, 2.12, 3.99], [3.47, 2.96, 1.77], [4.38, 1.81, 8.14], [6.0, 10.47, 3.59], [10.96, 10.42, 3.46], [10.01, 9.55, 7.28], [3.94, 4.45, 4.21], [3.63, 6.76, 5.42]], "Sr": [[4.0, 10.87, 9.11], [5.69, 6.69, 6.96], [1.07, 10.34, 6.96], [8.43, 2.5, 5.71], [10.63, 5.86, 3.04]]}}, "density": {"method": "The volume that VASP's r²SCAN+rVV10 gave after the learned potential's quench.", "known_error": "It was 4% from the measured density (root mean square) in 45 oxide glasses and dense films.", "g_per_cm3": 4.59}, "thermal_conductivity": {"method": "Calculated by the harmonic theory of Allen and Feldman, in r²SCAN+rVV10 without spin, by our plane-wave PAW DFT code. That relaxed the cell's atoms again at its volume, to 0.003 eV/Å, and found its force constants by perturbation theory, at 500 eV and Γ. They were interpolated to 4×4×4 wavevectors, with the long-ranged forces of the Born charges. A mode's diffusivity sums its couplings to the others by the heat flux, and we gave that sum's delta function a Gaussian's standard deviation of 1.2 meV, which is four spacings of the lower half of the modes. The modes have Bose–Einstein statistics, and the structure is frozen at every temperature. Anharmonicity, the long free paths of sound waves, any electrons' heat and a film's interfaces are left out.", "known_error": "It usually reads low, and it failed its check on films. For about 55 bulk oxide glasses at room temperature, it gave a median 0.8 of the measured value, and 0.65 to 1.1 for eight in ten. About a quarter of those were measured as diffusivities, which we multiplied by our own heat capacities. For 19 oxide and nitride films the median was 0.8 too, but that range was 0.5 to 1.6, and it predicted the changes between one laboratory's films no better than assuming none. In–Zn and In–Ga–Zn oxides read 0.45 to 0.75, and no oxide of Hf or Zr could be checked. Other temperatures are nearly unchecked, and the cold values can be much lower still, as Si₃N₄'s was at 100 K.", "at_300_k_w_per_m_k": 0.657, "along_x_y_and_z_at_300_k_w_per_m_k": [0.613, 0.674, 0.686], "by_temperature_w_per_m_k": {"100 K": 0.339, "150 K": 0.461, "200 K": 0.549, "250 K": 0.612, "300 K": 0.657, "400 K": 0.716, "500 K": 0.749, "600 K": 0.77}}, "dielectric_response": {"method": "Perturbation theory in r²SCAN+rVV10 by our DFT code, on a shifted 2×2×2 mesh, with the ions' part from the harmonic modes at Γ. One soft mode can dominate that part in a cell.", "known_error": "These weren't themselves checked against measurements. In 356 oxide cells both constants were a median 2% above those of a method in VASP, whose static constant erred by about 25% against measured oxides. That one was 1.6 to 1.8 times too high for five of nine films with much La or Zr, and only 0.4 to 0.6 of the four highest measured constants, those of Nb₂O₅, SrTa₂O₆, LaLuO₃ and a bismuth borate.", "electronic_dielectric_constant": 3.0, "static_dielectric_constant": 11.5, "mean_born_charges_e": {"Al": 2.57, "Ba": 2.63, "Hf": 4.14, "O": -1.98, "Sr": 2.44}}, "run_times": ["r²SCAN+rVV10 relaxation, perturbation theory with a field and Allen–Feldman sums in our DFT code (98 atoms): 531 s on 16 vCPUs (AMD EPYC)."]}